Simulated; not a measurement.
{"material": "amorphous Si₆₆C₃₄ at 2.531 g/cm³", "family": "covalent amorphous films", "design": {"base": "Si", "second": "C", "second_percent": 34, "third": null, "third_percent": 0, "fourth": null, "fourth_percent": 0, "packing": 102}, "nominal_atomic_percent": {"C": 34.0, "Si": 66.0}, "method": "One cell of this glass, which learned potentials quenched from the melt and DFT then relaxed. One cell's values scatter about the glass's. Springs hindered gas molecules from forming while it was hot, and where there is Si they also hinder any O from bonding to C or H. The density is an input. So fast a quench leaves far more dangling bonds than a real film has, and the composition may really crystallise or unmix. VASP then calculated the cells in r²SCAN+rVV10 at one k-point, without spin. A learned potential proposes how the ions follow a strain or a field, and directions in which it slides are pinned. That can leave one cell's modulus a fifth too high. The moduli are Voigt's averages, an upper bound. Neighbours are counted within 0.4 Å of the sum of their covalent radii but not across four-membered rings, and their means are over the atoms other than hydrogen. The mean bond length averages each kind of bond's median, and leaves out bonds to hydrogen. The formation energy is from the elements' crystals and molecules, with no correction. The electrons' responses are plain r²SCAN's. The spectrum is of independent electrons on a finer mesh, with the empty bands raised by HSE06's shift. The index is at 633 nm, from ε∞ in a finite field, with that spectrum's dispersion.", "check_against_measurements": {"summary": "Against measurements on deposited films, at their measured densities, this method's mean error, and its root-mean-square error in a change, were: Young's modulus 15% high and 31% (9 cases, and 4 with no value); index 31% high and 76% (10 cases, and 7 with no value); dielectric constant κ 4% low and 23% (13 cases, and 1 with no value). Over amorphous materials of all sorts, they were 1% high and 2% for 50 bond lengths, and 1% high and 13% for 53 coordination numbers. The index did no better than predicting no change. No formation energy or thermal conductivity was compared.", "properties": {"Young's modulus": {"bar": "missed, with an error in a change of 31%, against a bar of 22% and 143% for predicting no change", "least_change_taken_as_resolved": "37%"}, "dielectric constant κ": {"bar": "missed, with an error in a change of 23%, against a bar of 15% and 40% for predicting no change", "least_change_taken_as_resolved": "27%"}, "mean bond length": {"bar": "missed, with an error in a change of 2.7% among films, against a bar of 2% and 22% for predicting no change", "least_change_taken_as_resolved": "4%"}, "mean coordination number": {"bar": "missed, with an error in a change of 13% (15% among films), against a bar of 10% and 69% for predicting no change", "least_change_taken_as_resolved": "17%"}}, "failed": {"refractive index": "an error in a change of 76%, against a bar of 3.5% and 18% for predicting no change"}}, "atoms_in_the_cell": {"C": 34, "Si": 66}, "density_g_per_cm3": 2.531, "youngs_modulus_gpa": 187.726, "mean_coordination": 3.9, "mean_bond_length_angstrom": 2.06, "formation_energy_ev_per_atom": 0.223, "pressure_gpa": -5.714, "bulk_modulus_gpa": 99.077, "shear_modulus_gpa": 79.262, "hse06_gap_between_levels_at_gamma_ev": 0.925, "failures": ["It gave no response to a field. Its ε∞ was very uneven or far too large, as a level in the gap can make it, and is left out."], "structure_from_the_learned_potential": {"cubic_cell_side_angstrom": 11.406, "positions_angstrom": {"C": [[0.718, 7.676, 8.055], [1.598, 9.914, 5.87], [2.112, 2.782, 0.142], [3.987, 0.233, 6.594], [8.994, 7.57, 8.092], [5.219, 9.493, 10.678], [2.803, 5.556, 1.429], [10.676, 7.964, 5.339], [10.152, 3.544, 3.063], [7.238, 4.26, 4.611], [4.328, 9.392, 4.438], [2.472, 10.126, 8.953], [3.183, 7.318, 10.066], [1.167, 1.14, 7.656], [0.128, 0.285, 10.514], [4.014, 5.123, 5.88], [0.783, 8.675, 11.168], [10.591, 1.002, 5.084], [2.183, 7.279, 4.16], [5.694, 6.74, 0.453], [4.928, 6.298, 3.357], [2.831, 11.216, 0.767], [10.991, 2.874, 10.023], [3.599, 7.873, 7.002], [7.866, 5.063, 7.401], [6.432, 7.381, 5.657], [0.777, 9.601, 2.785], [0.192, 1.131, 1.915], [0.6, 5.624, 10.572], [6.02, 6.748, 8.788], [2.475, 0.588, 3.926], [1.471, 4.347, 7.801], [3.415, 8.387, 1.574], [10.324, 10.377, 7.023]], "Si": [[10.32, 8.321, 0.158], [7.759, 3.521, 6.316], [3.684, 9.062, 9.821], [1.018, 2.809, 6.746], [10.517, 6.085, 5.613], [7.184, 8.212, 4.014], [3.802, 6.898, 0.49], [5.714, 5.714, 4.973], [9.381, 8.85, 4.284], [2.058, 8.915, 7.451], [4.023, 4.777, 2.629], [9.87, 0.356, 1.886], [1.456, 6.353, 2.608], [1.502, 8.411, 1.52], [6.9, 2.913, 3.209], [10.327, 9.512, 2.301], [0.942, 8.699, 4.538], [7.453, 0.559, 6.344], [9.644, 0.289, 11.025], [9.336, 0.273, 7.947], [3.489, 1.672, 0.333], [1.608, 4.48, 0.466], [8.336, 4.782, 10.727], [5.042, 8.659, 6.06], [0.567, 1.857, 0.113], [6.291, 0.967, 4.353], [6.393, 6.711, 2.274], [1.432, 10.405, 10.64], [0.114, 4.459, 9.201], [9.379, 10.918, 5.425], [10.068, 2.565, 6.152], [4.134, 6.728, 8.49], [8.925, 2.554, 2.015], [0.381, 11.325, 6.343], [7.303, 6.915, 7.316], [6.536, 4.994, 0.743], [5.874, 10.915, 9.568], [5.259, 3.16, 1.531], [9.597, 5.716, 7.822], [3.447, 4.627, 7.706], [4.485, 1.413, 9.627], [5.591, 10.681, 7.183], [9.332, 2.672, 10.928], [10.37, 5.937, 0.187], [9.316, 4.411, 4.497], [4.312, 9.951, 1.063], [3.764, 7.896, 3.389], [1.253, 7.291, 9.93], [3.655, 3.693, 4.724], [2.831, 6.577, 5.779], [10.466, 8.484, 7.224], [6.335, 7.773, 10.432], [1.904, 2.237, 4.529], [4.761, 1.87, 5.938], [11.261, 2.072, 3.519], [5.195, 3.115, 8.179], [11.242, 1.319, 8.99], [8.621, 8.375, 9.827], [11.184, 4.772, 2.057], [1.622, 11.355, 2.41], [8.169, 10.636, 9.637], [3.126, 10.767, 5.111], [2.89, 0.431, 8.15], [6.772, 4.913, 8.909], [0.995, 6.002, 6.977], [5.688, 10.168, 3.36]]}}, "structure_relaxed_by_dft": {"cubic_cell_side_angstrom": 11.406, "positions_angstrom": {"C": [[0.723, 7.654, 8.046], [1.608, 9.927, 5.863], [2.111, 2.776, 0.091], [4.012, 0.232, 6.595], [9.001, 7.607, 8.094], [5.212, 9.495, 10.683], [2.805, 5.538, 1.451], [10.696, 7.951, 5.331], [10.153, 3.541, 3.088], [7.25, 4.316, 4.603], [4.326, 9.397, 4.436], [2.464, 10.126, 8.953], [3.182, 7.324, 10.074], [1.162, 1.146, 7.656], [0.095, 0.281, 10.506], [4.041, 5.12, 5.888], [0.779, 8.671, 11.169], [10.563, 0.99, 5.1], [2.177, 7.274, 4.162], [5.705, 6.73, 0.466], [4.933, 6.303, 3.366], [2.799, 11.198, 0.743], [10.984, 2.878, 10.045], [3.58, 7.876, 7.007], [7.88, 5.131, 7.395], [6.433, 7.421, 5.652], [0.779, 9.613, 2.777], [0.174, 1.145, 1.899], [0.614, 5.633, 10.597], [6.012, 6.788, 8.773], [2.454, 0.612, 3.929], [1.467, 4.333, 7.803], [3.414, 8.377, 1.577], [10.363, 10.349, 7.042]], "Si": [[10.315, 8.307, 0.164], [7.777, 3.606, 6.332], [3.681, 9.063, 9.814], [0.972, 2.81, 6.756], [10.537, 6.08, 5.612], [7.19, 8.256, 4.009], [3.813, 6.89, 0.494], [5.724, 5.737, 4.983], [9.407, 8.819, 4.265], [2.045, 8.918, 7.453], [4.053, 4.762, 2.633], [9.836, 0.356, 1.877], [1.45, 6.345, 2.615], [1.497, 8.401, 1.525], [6.912, 2.937, 3.214], [10.327, 9.515, 2.289], [0.945, 8.713, 4.533], [7.494, 0.307, 6.331], [9.619, 0.281, 11.026], [9.309, 0.224, 7.94], [3.471, 1.643, 0.296], [1.603, 4.459, 0.495], [8.319, 4.771, 10.698], [5.017, 8.66, 6.068], [0.562, 1.854, 0.106], [6.36, 0.992, 4.397], [6.41, 6.72, 2.284], [1.418, 10.409, 10.655], [0.122, 4.466, 9.229], [9.411, 10.84, 5.413], [10.029, 2.576, 6.156], [4.124, 6.729, 8.486], [8.919, 2.573, 2.007], [0.389, 11.324, 6.35], [7.312, 6.971, 7.305], [6.595, 5.004, 0.781], [5.867, 10.911, 9.563], [5.301, 3.177, 1.511], [9.613, 5.743, 7.824], [3.444, 4.62, 7.701], [4.488, 1.413, 9.618], [5.585, 10.631, 7.193], [9.305, 2.677, 10.924], [10.364, 5.925, 0.18], [9.285, 4.45, 4.497], [4.289, 9.95, 1.05], [3.766, 7.889, 3.386], [1.26, 7.29, 9.929], [3.646, 3.688, 4.732], [2.845, 6.567, 5.781], [10.484, 8.478, 7.228], [6.322, 7.775, 10.444], [1.869, 2.274, 4.531], [4.782, 1.867, 5.907], [11.251, 2.047, 3.54], [5.212, 3.123, 8.171], [11.221, 1.317, 8.981], [8.616, 8.374, 9.839], [11.18, 4.745, 2.053], [1.61, 11.362, 2.4], [8.154, 10.628, 9.643], [3.129, 10.776, 5.102], [2.888, 0.431, 8.144], [6.774, 4.961, 8.887], [1.0, 5.977, 6.957], [5.7, 10.2, 3.379]]}}, "run_times": ["melt and quenches on learned NEPs in LAMMPS, and an anneal on PET-MAD-S 1.6, 6 runs (100 atoms): 3,334 to 4,359 s each on 4 vCPUs (AMD EPYC, Intel Xeon).", "r²SCAN+rVV10 relaxation in VASP, 6 runs (100 atoms): 315 to 835 s each on 16 vCPUs (AMD EPYC, Intel Xeon).", "r²SCAN response to a field in VASP, 4 runs (100 atoms): 899 to 2,763 s each on 16 vCPUs (AMD EPYC, Intel Xeon).", "r²SCAN+rVV10 force constants in VASP, 4 runs (100 atoms): 303 to 672 s each on 16 vCPUs (AMD EPYC, Intel Xeon).", "r²SCAN+rVV10 elastic constants in VASP, 6 runs (100 atoms): 518 to 1,194 s each on 16 vCPUs (AMD EPYC, Intel Xeon).", "HSE06 levels in VASP, 4 runs (100 atoms): 69 to 124 s each on 16 vCPUs (AMD EPYC, Intel Xeon).", "r²SCAN optical spectrum in VASP, 4 runs (100 atoms): 257 to 617 s each on 16 vCPUs (AMD EPYC, Intel Xeon)."]}